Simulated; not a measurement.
{"formula": "Ni2SiO4", "space_group": "Fd-3m", "property": "relaxed structure and ground state", "method": {"name": "r²SCAN0", "program": "dft", "in_general": "The crystal is relaxed with density functional theory in a plane-wave PAW code, using r²SCAN0, a hybrid of r²SCAN with a quarter of exact exchange, with spin. DFT starts from a learned potential's guess (PET-MAD or PET-OMat) where that lies near the starting structure, and from the starting structure too where the guess goes far. A few collinear magnetic orders are tried wherever a moment survives, and the relaxation keeps the starting symmetry unless such an order lowers it. All this is at 0 K, for perfectly ordered crystals, without zero-point energy, spin–orbit coupling, a Hubbard U or long-range dispersion forces. Here r²SCAN relaxes each crystal first and searches its magnetic orders. r²SCAN0 then relaxes it again on a coarser k-mesh, and its energy is corrected to the usual mesh by the change that r²SCAN shows between the two. In HSE06, where we tested it, that leaves an error of about 2 meV per atom in an insulator, and up to 20 in a metal. Where both functionals give a crystal no moments and a gap of over 0.15 eV, and r²SCAN shows that the coarser mesh displaces its structure, that is corrected in the same way.", "caveats": ["Elemental Ni's magnetic order and energy are in doubt, since its d orbitals have several states. In our tests in HSE06, a ferromagnet of lower symmetry lay 0.05 eV per atom below the cubic one that was compared."]}, "notes": ["Elemental Ni's magnetic order and energy are in doubt, since its d orbitals have several states. In our tests in HSE06, a ferromagnet of lower symmetry lay 0.05 eV per atom below the cubic one that was compared."], "values": {"volume_Å3_per_atom": 9.16, "density_g_per_cm3": 5.42, "formation_energy_eV_per_atom": -2.427, "band_gap_eV": 6.8, "least_direct_gap_eV": 6.84, "magnetic_order": "antiferromagnetic", "net_spin_moment_μB_per_formula_unit": 0.0, "largest_atomic_spin_moment_μB": 1.75}, "structure": {"origin_choice": 2, "cell": {"a": 8.006}, "sites": [["Ni", "16c", 0, 0, 0], ["Si", "8b", 0.375, 0.375, 0.375], ["O", "32e", 0.2563, 0.2563, 0.2563]], "relaxed_in": "r²SCAN0", "starting_structure": "a measured one from the Crystallography Open Database", "before_relaxation": {"space_group": "Fd-3m", "origin_choice": 2, "cell": {"a": 8.045}, "sites": [["Ni", "16c", 0, 0, 0], ["Si", "8b", 0.375, 0.375, 0.375], ["O", "32e", 0.2561, 0.2561, 0.2561]]}}, "measured": ["Measured at 293 K: a = 8.045 Å (Yamanaka, Physics and Chemistry of Minerals, 1986; COD 9005817). That crystal was made under high pressure. The relaxed volume is 1.4% smaller. In the measured cell, the relaxed fractional coordinates put every atom within 0.01 Å of its measured place."], "notes_on_the_results": {"notes": ["Relaxed Ni₂SiO₄: space group Fd-3m, 14 atoms in the primitive cell, 9.16 Å³ per atom, 5.42 g/cm³", "Neighbours: Ni has 6 O at 2.05 Å [NiO₆ octahedron]. Si has 4 O at 1.65 Å [SiO₄ tetrahedron]. O has 1 Si at 1.65 Å and 3 Ni at 2.05 Å. The shortest Ni–Ni distance is 2.83 Å, Ni–Si 3.32 Å and Si–Si 3.47 Å.", "Formation energy: −2.427 eV per atom, from fcc Ni (space group Fm-3m, antiferromagnetic in the lowest state that our search found in r²SCAN0, unlike the real metal), Si (space group Fd-3m) and O₂ molecules.", "Magnetism: antiferromagnetic, with no net moment. Spins are opposed in 1/3 of the Ni–Ni pairs at 2.83 Å. The spins form (100) layers 2.0 Å apart, two up and two down. The moments within atomic spheres, whose radii are about 0.4 of each atom's shortest bond and so grow with it, are Ni ±1.75; O ±0.09 and ±0.03 μB. r²SCAN searched the magnetic orders from seven collinear starts, and its best with opposed spins was then relaxed in r²SCAN0, as were parallel spins. In r²SCAN0 it lies 0.6 meV per Ni below them, which is too little to rank them. In r²SCAN itself, the best order with opposed spins lies 3.6 meV per Ni below parallel spins.", "r²SCAN had relaxed the crystal to 9.28 Å³ per atom.", "Band gap (r²SCAN0): 6.80 eV, indirect. The least direct gap is 6.84 eV. That is in the zone of the magnetic cell, which is twice as large as the crystal's primitive cell and folds its bands. On this structure r²SCAN's gap is 2.65 eV, and its least direct gap is 2.67 eV."]}, "run_times": {"this_calculation": ["r²SCAN single point, 14 runs: from 3 s (14 atoms, 4×4×4 k-mesh, light settings) to 96 s (28 atoms, 216 k-points, spin-polarised) on 4 vCPUs, summing to 3.5 min.", "r²SCAN single point (28 atoms, 150 k-points, spin-polarised): 10 s on 16 vCPUs (AMD EPYC).", "r²SCAN relaxation, 2 runs (spin-polarised, 4 steps): 9 s (14 atoms, 4×4×4 k-mesh) and 44 s (28 atoms, 216 k-points) on 4 vCPUs.", "r²SCAN0 single point, 3 runs (spin-polarised): from 48 s to 74 s (both of those: 28 atoms, 32 k-points) on 16 vCPUs (Intel Xeon), summing to 3.2 min.", "PBEsol+U single point, 2 runs (spin-polarised): 6 s (14 atoms, 3×3×3 k-mesh) and 21 s (28 atoms, 18 k-points) on 4 vCPUs (Intel Xeon Platinum 8259CL).", "r²SCAN0 single point, 2 runs (spin-polarised): 75 s (14 atoms, 4×4×4 k-mesh) and 4.2 min (28 atoms, 32 k-points) on 16 vCPUs (AMD EPYC).", "r²SCAN0 relaxation, 2 runs (spin-polarised, 5 steps): 48 s (14 atoms, 4×4×4 k-mesh) and 3.9 min (28 atoms, 32 k-points) on 16 vCPUs.", "r²SCAN single point with band energies, 2 runs (28 atoms, 150 k-points, spin-polarised): 11 s (bands at 6 k-points) and 28 s (bands at 44 k-points) on 16 vCPUs (AMD EPYC).", "Together these used 4.1 vCPU-hours."]}}